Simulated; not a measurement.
{"formula": "YCu3(OH)6Cl3", "space_group": "P-3m1", "property": "effective masses", "method": {"name": "r²SCAN without spin–orbit coupling or phonons, as the bare bands' conductivity masses, averaged over each edge's carriers at 300 K", "program": "The DFT code and BoltzTraP2 26.3.1", "known_error": "We have no test on magnets or on bands as narrow as its electrons' and holes', whose masses depend strongly on the functional, and whose real carriers often hop as small polarons."}, "notes": ["A carrier's mass is the harmonic mean over directions.", "The distance to the next band is the least at one k-point, among the states within 0.1 eV of the edge.", "The masses are averaged over magnetic domains.", "The moments are held in their order, which a real crystal may have lost at 300 K. Another order, even of nearly the same energy, can halve or double a heavy mass.", "Values are capped at 50 mₑ. A heavier mass is only rough, and the interpolation's noise can make it far too light.", "The remaining notes are on the crystal's structure and ground state.", "r²SCAN can choose the wrong magnetic order, or give one to a crystal that really has none."], "caution": "Some of these results are doubtful; see the notes after them.", "structure": {"cell": {"a": 6.765, "c": 5.587}, "sites": [["Y", "1a", 0, 0, 0], ["Cu", "3e", 0.5, 0, 0], ["O", "6i", 0.1915, 0.8085, 0.1321], ["H", "6i", 0.2071, 0.7929, 0.3037], ["Cl", "1b", 0, 0, 0.5], ["Cl", "2d", "1/3", "2/3", 0.6286]], "relaxed_in": "r²SCAN", "starting_structure": "a calculated one from the Open Quantum Materials Database"}, "values": {"electron_mass_mₑ": 22, "electron_masses_by_direction_mₑ": {"in the ab plane": 17, "along c": "over 50"}, "electron_density_of_states_mass_mₑ": 10, "effective_density_of_conduction_states_at_300_K_per_cm3": 8.1e+20, "distance_to_the_next_conduction_band_of_its_spin_eV": 0.07, "hole_mass_mₑ": "over 50", "hole_masses_by_direction_mₑ": {"in the ab plane": "over 50", "along c": "over 50"}, "hole_density_of_states_mass_mₑ": 21, "effective_density_of_valence_states_at_300_K_per_cm3": 2.5e+21, "distance_to_the_next_valence_band_of_its_spin_eV": 0.0}, "ground_state": {"method": "r²SCAN", "program": "dft", "energy_above_hull_meV_per_atom": 0, "magnetic_order": "antiferromagnetic"}, "notes_on_the_results": {"notes": ["Electrons: 17.1 mₑ in the ab plane and 55 along c, with a harmonic mean of 22.2. Their density-of-states mass, with all bands and valleys, is 10.1 mₑ. At the edge's own wavevector, the next band of its spin lies 0.31 eV higher. Among the states within 0.1 eV of the edge, that vertical distance falls to about 0.07 eV.", "Holes: 51 mₑ in the ab plane and 74 along c, with a harmonic mean of 57. Their density-of-states mass, with all bands and valleys, is 21.3 mₑ. At the edge's own wavevector, the next band of its spin lies 0.04 eV lower. Among the states within 0.1 eV of the edge, that vertical distance falls to zero.", "HSE06 puts a band edge in another valley, so the masses may differ from these.", "The gap of these bands, 1.56 eV, is well under HSE06's, 3.97, but HSE06 can overstate the gaps of such compounds, so either may be the nearer.", "The magnetic cell is twice as large as the crystal's primitive cell. That folds the bands, so the next band can be the same one, brought from another wavevector.", "The remaining notes are on the crystal's structure and ground state.", "A non-collinear magnetic order, of which none was calculated, is likely to be lower.", "In its magnetic order, a distortion shifts atoms by up to 0.03 Å, which is averaged out in the structure that is given.", "Without a U, the gap in r²SCAN of a compound with moments on an open d shell can be several times too narrow."]}, "run_times": {"this_property": ["r²SCAN single point with band energies, 5 runs (38 atoms, 144 k-points, spin-polarised): from 58 s (bands at 1 k-point) to 5.2 min (bands at 320 k-points) on 16 vCPUs (AMD EPYC), summing to 15 min.", "BoltzTraP2, band interpolation and Boltzmann transport (38 atoms, 22 bands, 165 irreducible k-points): 7 s on 4 vCPUs (AMD EPYC).", "Together these used 4.0 vCPU-hours."]}}